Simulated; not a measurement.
{"material": "amorphous SiO₂/largely crystalline HfO₂ with an oxide layer of V, at 10.9×10¹⁴ cations/cm²", "family": "thinner and thicker dipole layers between amorphous silica and largely crystalline hafnia", "design": {"dopant": "V", "codopant": null, "share": 50, "cations": 12}, "added_cations_1e14_per_cm2": {"V": 10.88}, "method": "Learned potentials made this structure. NEP89 quenched the two films, and PET-MAD relaxed them, and then, with every mass set to 25 u, melted the middle of the stack at 5000 K, held it at 3200 K for 4.5 ps, cooled it to 1400 K in 9 ps and then to 100 K, and relaxed it. r²SCAN at 500 eV (PAW, Γ point, dipole correction) then relaxed it for up to 12 steps, towards 0.12 eV/Å. Atoms tagged 0 stayed where the potentials put them, and those tagged 2 moved as one body. The undoped stacks' and crystalline oxides' values were calculated beforehand in the DFT code, with the same PAW files. A threshold shift is the vacuum step of a blank, which is the same stack with a layer of HfO₂, less this stack's. Each film's order is measured by the strongest Bragg peak of its outermost 12 cations, which is 1 in a perfect crystal. With only that many atoms, even a glass has a sizeable peak by chance. They are mostly atoms that are held during the melt, so either film can be less ordered nearer the layer. A cell counts only if a chain of bonds to oxygen joins the silica to the hafnia. By our own rule, a bond is within 1.25 times the sum of two covalent radii, or 3.1 Å for Ag, Cd, Hg, Tl, Pb, Bi and Po. This test wasn't applied to the blank's cells, or to those of the check against measurements. The blank's layer has as many cations as this one. What HSE06 adds to the blank is taken from a blank with eight.", "check_against_measurements": "At this dose the method failed its check. With La, Al and Y, mean shifts from the blank were 0.37 V off, where predicting no shift gives 0.29, though the three came out in the measured order. From the stack with no layer, which wasn't the check's zero, they were 0.20 V off. The measured values were interpolated or scaled from other doses, and the other elements and quantities are unchecked at this one. No measured shift was compared for V.", "limits": "There is no silicon channel, gate metal or fixed charge, and the layer was put at the interface by hand. The potentials have no explicit long-range electrostatics. PET-MAD's energies favour large dipoles more than r²SCAN's do, so it probably exaggerates differences between layers. The slab's free faces can set its gap. The melt's height is fixed by an assumed volume for each oxide, which the added thickness mostly repeats.", "zero_of_the_shifts": "The blank only adds HfO₂ to HfO₂, which should shift nothing, yet its vacuum step lies 0.41 ± 0.05 V from that of the stack with no layer, for an unknown cause. So the zero of these shifts is unsure by about that much, and those from the blank were mostly more negative than the measured ones.", "threshold_shift_of_all_cells_V": {"mean": -0.652, "standard_error": 0.079, "cells": 111, "mean_from_the_stack_with_no_layer": -0.259}, "r2SCAN": {"vacuum_step_hafnia_less_silica_eV": -0.272, "slab_gap_eV": 1.514, "highest_filled_state_shares": {"Si": 0.0, "O": 0.95, "Hf": 0.05, "V": 0.0}, "lowest_empty_state_shares": {"Si": 0.01, "O": 0.25, "Hf": 0.0, "V": 0.74}, "threshold_shift_V": -1.352, "largest_force_left_eV_per_angstrom": 0.101, "dopants": {"V": {"effective_coordination_number": 3.71, "oxygen_bond_angstrom": 1.713, "share_of_its_oxygens_on_Si": 0.1, "share_of_its_oxygens_on_Hf": 0.5}}, "strongest_Bragg_peak_of_the_outermost": {"Hf": 1.0, "Si": 0.44}, "fewest_bonds_to_cut_to_part_the_films": 5, "Si_O_Si_bridges": 45, "oxygens_on_one_Si": 6, "O_O_bonds": 0}, "structure_from_the_learned_potentials": {"cell_angstrom": [10.5, 10.5, 32.0], "elements": "Si Si O O O O Si Si O Si Si Si O O Si O O O O O Si Si Si O Si Si O O Si Si O Si O O O O O Si Si O O O O O O O O O O O Si O Si O O O Si O O O Si O O O O O O O O Si Si O O O O O Hf Hf Hf O O O Hf O O O O O Hf O Hf O Hf O O O O Hf O O Hf O Hf Hf Hf O O Hf Hf O Hf O O O O O Hf O O O O O Hf Hf Hf O Hf O Hf O O O O O O Hf O O O O O Hf O Hf O O O O V O V O O O O O O V O O V V V O O O V O O O O V O O V V O O O O V V O O O O", "tags": "111011101000100000101010100111110001000011100110010010100101111001100101112111111212122221212121122212221112112222121112212121122211112222221121111111111111111111111111111111111111111111", "positions_angstrom": [[0.226, 0.314, 10.955], [8.209, 0.932, 9.344], [2.08, 5.778, 9.772], [2.651, 1.291, 7.384], [0.822, 9.978, 14.452], [5.816, 6.454, 11.666], [0.983, 8.855, 13.302], [8.625, 1.405, 6.275], [6.823, 4.117, 11.432], [2.862, 2.906, 7.315], [1.826, 6.92, 8.668], [10.411, 3.842, 6.225], [7.845, 3.684, 14.126], [6.499, 3.457, 7.548], [7.624, 4.631, 7.592], [4.256, 3.054, 6.394], [7.015, 5.874, 6.768], [8.949, 10.359, 5.852], [8.936, 6.963, 18.472], [7.37, 8.236, 5.727], [0.255, 3.294, 11.744], [3.783, 0.12, 7.422], [2.791, 4.376, 10.158], [3.461, 9.398, 6.391], [6.579, 7.844, 11.919], [7.291, 8.768, 8.933], [8.755, 1.414, 7.918], [5.343, 8.735, 12.519], [8.868, 7.808, 14.252], [8.001, 3.852, 10.377], [7.265, 2.573, 16.416], [10.056, 0.003, 15.275], [2.096, 7.242, 5.522], [6.136, 8.044, 8.043], [7.091, 1.838, 5.789], [4.153, 4.528, 11.038], [9.135, 4.276, 7.138], [0.604, 6.722, 6.009], [6.324, 7.329, 6.579], [3.176, 3.6, 8.773], [1.439, 0.37, 9.883], [0.132, 1.689, 11.774], [7.742, 2.287, 10.057], [7.843, 4.937, 9.156], [9.776, 2.42, 5.643], [7.26, 8.194, 10.469], [1.671, 8.331, 9.462], [1.421, 3.504, 6.808], [3.222, 7.095, 7.844], [2.693, 9.673, 16.401], [3.409, 7.758, 6.366], [8.639, 8.682, 7.974], [3.822, 9.27, 12.704], [4.869, 7.239, 5.858], [3.296, 9.67, 11.26], [10.0, 7.893, 5.744], [8.78, 8.806, 6.325], [9.326, 0.138, 10.195], [7.026, 10.352, 9.181], [1.889, 9.9, 18.966], [5.496, 4.908, 11.864], [5.1, 2.507, 14.964], [1.687, 3.638, 11.088], [5.224, 0.85, 7.198], [3.758, 9.966, 8.883], [5.38, 4.604, 13.47], [0.517, 9.547, 11.908], [0.204, 5.249, 5.388], [0.657, 6.54, 7.626], [2.523, 9.664, 9.866], [5.748, 2.313, 6.676], [9.515, 3.991, 10.953], [1.308, 2.49, 18.355], [3.641, 2.559, 22.903], [7.915, 2.484, 26.606], [0.914, 2.595, 22.976], [7.598, 6.334, 17.101], [2.695, 4.325, 22.214], [10.226, 7.716, 22.447], [3.774, 5.886, 22.42], [7.747, 7.832, 13.058], [2.666, 5.989, 26.6], [4.843, 7.553, 22.507], [10.357, 2.487, 26.549], [10.019, 3.552, 15.966], [7.917, 5.983, 26.601], [2.659, 9.488, 26.604], [10.311, 7.74, 24.592], [9.062, 7.736, 26.179], [6.136, 7.614, 20.803], [6.475, 9.484, 25.079], [8.876, 2.645, 22.418], [9.063, 0.733, 26.181], [4.075, 2.057, 18.111], [7.588, 4.23, 24.789], [3.624, 10.416, 22.515], [9.068, 9.451, 22.754], [3.809, 0.735, 26.179], [5.061, 0.734, 24.594], [7.59, 0.732, 24.793], [10.146, 4.274, 22.439], [5.062, 7.733, 24.592], [3.809, 7.737, 26.176], [3.812, 4.236, 26.181], [7.545, 9.326, 21.45], [9.045, 5.988, 22.761], [5.355, 1.324, 21.012], [1.226, 5.989, 25.073], [10.42, 4.027, 19.191], [3.693, 8.371, 20.999], [6.475, 5.983, 25.078], [7.589, 7.735, 24.791], [5.061, 4.234, 24.596], [10.313, 0.735, 24.593], [6.816, 8.212, 16.466], [10.358, 5.988, 26.546], [7.529, 5.966, 21.35], [1.129, 9.359, 22.864], [0.453, 0.596, 20.819], [2.339, 7.739, 24.785], [2.34, 0.738, 24.788], [1.122, 5.778, 22.917], [6.474, 2.481, 25.079], [0.252, 0.644, 18.705], [1.223, 9.488, 25.074], [6.204, 9.35, 22.891], [2.182, 9.679, 21.094], [10.353, 9.488, 26.548], [1.226, 2.487, 25.076], [2.664, 2.488, 26.605], [9.466, 9.56, 19.11], [4.272, 8.697, 18.376], [6.495, 4.344, 21.082], [6.414, 6.306, 22.967], [5.1, 9.484, 26.546], [9.062, 4.232, 26.176], [5.106, 2.484, 26.553], [5.108, 5.988, 26.552], [7.911, 9.484, 26.612], [2.34, 4.237, 24.789], [3.721, 3.602, 20.489], [7.142, 2.523, 21.254], [10.312, 4.233, 24.591], [9.92, 0.889, 22.464], [10.409, 0.295, 16.788], [1.079, 4.142, 20.863], [3.742, 6.212, 19.452], [9.485, 1.345, 14.523], [1.872, 5.717, 16.73], [2.552, 8.383, 13.279], [4.841, 7.343, 19.349], [0.744, 8.04, 17.843], [2.957, 4.282, 16.683], [5.245, 10.482, 16.29], [0.736, 7.989, 20.633], [8.714, 7.72, 20.97], [10.361, 7.72, 13.609], [4.144, 2.103, 19.884], [6.103, 6.578, 18.423], [6.679, 0.304, 14.378], [10.14, 8.013, 19.102], [7.015, 9.825, 16.118], [6.259, 3.876, 14.81], [6.279, 5.041, 15.971], [8.276, 4.493, 17.973], [3.988, 0.081, 13.67], [7.798, 2.828, 17.951], [0.766, 5.351, 18.074], [7.708, 0.055, 17.344], [1.108, 5.82, 15.358], [8.588, 6.69, 15.353], [9.51, 3.092, 14.544], [2.884, 7.107, 16.863], [6.284, 2.16, 23.027], [2.618, 8.733, 17.642], [5.141, 0.772, 14.804], [9.095, 4.621, 20.601], [2.452, 1.755, 15.913], [2.947, 1.117, 20.381], [9.334, 2.235, 18.774], [4.623, 1.232, 22.812], [2.675, 2.651, 17.199], [6.624, 2.511, 19.127], [8.829, 9.341, 15.064], [8.142, 0.656, 21.089], [0.114, 3.723, 13.315]]}, "structure_after_r2SCAN": {"cell_angstrom": [10.5, 10.5, 32.0], "elements": "Si Si O O O O Si Si O Si Si Si O O Si O O O O O Si Si Si O Si Si O O Si Si O Si O O O O O Si Si O O O O O O O O O O O Si O Si O O O Si O O O Si O O O O O O O O Si Si O O O O O Hf Hf Hf O O O Hf O O O O O Hf O Hf O Hf O O O O Hf O O Hf O Hf Hf Hf O O Hf Hf O Hf O O O O O Hf O O O O O Hf Hf Hf O Hf O Hf O O O O O O Hf O O O O O Hf O Hf O O O O V O V O O O O O O V O O V V V O O O V O O O O V O O V V O O O O V V O O O O", "tags": "111011101000100000101010100111110001000011100110010010100101111001100101112111111212122221212121122212221112112222121112212121122211112222221121111111111111111111111111111111111111111111", "positions_angstrom": [[0.221, 0.327, 10.938], [8.201, 0.938, 9.344], [2.087, 5.785, 9.773], [2.651, 1.291, 7.384], [0.68, 10.051, 14.406], [5.76, 6.461, 11.63], [0.892, 8.892, 13.305], [8.625, 1.405, 6.275], [6.808, 4.131, 11.421], [2.862, 2.906, 7.315], [1.826, 6.92, 8.668], [10.411, 3.842, 6.225], [7.809, 3.817, 14.139], [6.499, 3.457, 7.548], [7.624, 4.631, 7.592], [4.256, 3.054, 6.394], [7.015, 5.874, 6.768], [8.949, 10.359, 5.852], [8.743, 7.081, 18.401], [7.37, 8.236, 5.727], [0.243, 3.3, 11.745], [3.783, 0.12, 7.422], [2.783, 4.374, 10.158], [3.461, 9.398, 6.391], [6.498, 7.856, 11.908], [7.291, 8.768, 8.933], [8.755, 1.414, 7.918], [5.256, 8.718, 12.546], [8.759, 7.864, 14.242], [7.991, 3.856, 10.38], [7.086, 2.661, 16.292], [9.9, 0.077, 15.21], [2.096, 7.242, 5.522], [6.136, 8.044, 8.043], [7.091, 1.838, 5.789], [4.142, 4.51, 11.032], [9.135, 4.276, 7.138], [0.604, 6.722, 6.009], [6.324, 7.329, 6.579], [3.176, 3.6, 8.773], [1.441, 0.386, 9.871], [0.125, 1.697, 11.759], [7.73, 2.294, 10.048], [7.843, 4.937, 9.156], [9.776, 2.42, 5.643], [7.21, 8.211, 10.471], [1.634, 8.345, 9.417], [1.421, 3.504, 6.808], [3.222, 7.095, 7.844], [2.517, 9.817, 16.289], [3.409, 7.758, 6.366], [8.639, 8.682, 7.974], [3.735, 9.265, 12.71], [4.869, 7.239, 5.858], [3.245, 9.593, 11.238], [10.0, 7.893, 5.744], [8.78, 8.806, 6.325], [9.326, 0.146, 10.174], [7.026, 10.352, 9.181], [1.732, 10.021, 18.855], [5.477, 4.911, 11.86], [4.936, 2.576, 14.914], [1.667, 3.641, 11.072], [5.224, 0.85, 7.198], [3.758, 9.966, 8.883], [5.363, 4.612, 13.453], [0.494, 9.553, 11.877], [0.204, 5.249, 5.388], [0.657, 6.54, 7.626], [2.501, 9.661, 9.84], [5.748, 2.313, 6.676], [9.504, 3.992, 10.95], [1.155, 2.58, 18.263], [3.475, 2.635, 22.81], [7.772, 2.603, 26.495], [0.75, 2.706, 22.862], [7.4, 6.452, 17.062], [2.563, 4.456, 22.129], [10.092, 7.821, 22.348], [3.62, 6.034, 22.301], [7.657, 7.858, 13.041], [2.522, 6.108, 26.489], [4.719, 7.69, 22.402], [10.213, 2.606, 26.438], [9.923, 3.543, 15.971], [7.774, 6.102, 26.49], [2.515, 9.607, 26.492], [10.167, 7.859, 24.481], [8.918, 7.855, 26.068], [5.987, 7.729, 20.695], [6.331, 9.603, 24.968], [8.714, 2.784, 22.308], [8.919, 0.852, 26.07], [3.933, 2.19, 17.996], [7.444, 4.35, 24.678], [3.509, 10.472, 22.406], [8.944, 9.575, 22.639], [3.665, 0.854, 26.068], [4.917, 0.853, 24.483], [7.446, 0.851, 24.682], [9.996, 4.398, 22.335], [4.918, 7.852, 24.481], [3.665, 7.856, 26.065], [3.668, 4.355, 26.07], [7.433, 9.451, 21.345], [8.89, 6.102, 22.661], [5.2, 1.443, 20.893], [1.082, 6.108, 24.962], [10.304, 4.133, 19.115], [3.578, 8.478, 20.823], [6.332, 6.102, 24.967], [7.445, 7.854, 24.68], [4.917, 4.353, 24.485], [10.169, 0.854, 24.482], [6.608, 8.276, 16.301], [10.214, 6.107, 26.435], [7.383, 6.092, 21.238], [1.017, 9.439, 22.751], [0.314, 0.702, 20.731], [2.195, 7.858, 24.674], [2.196, 0.857, 24.676], [0.978, 5.899, 22.799], [6.33, 2.6, 24.968], [0.086, 0.749, 18.639], [1.079, 9.608, 24.963], [6.082, 9.479, 22.774], [2.048, 9.792, 20.997], [10.209, 9.608, 26.437], [1.082, 2.606, 24.965], [2.52, 2.607, 26.494], [9.279, 9.686, 19.069], [4.071, 8.808, 18.23], [6.377, 4.454, 20.964], [6.259, 6.433, 22.847], [4.956, 9.603, 26.435], [8.918, 4.351, 26.065], [4.962, 2.603, 26.442], [4.964, 6.107, 26.441], [7.767, 9.603, 26.5], [2.196, 4.356, 24.678], [3.582, 3.719, 20.405], [6.982, 2.627, 21.15], [10.168, 4.352, 24.48], [9.768, 1.034, 22.371], [10.223, 0.389, 16.723], [0.956, 4.246, 20.758], [3.544, 6.33, 19.311], [9.329, 1.409, 14.44], [1.654, 5.815, 16.629], [2.46, 8.411, 13.319], [4.615, 7.493, 19.276], [0.528, 8.192, 17.748], [2.766, 4.406, 16.596], [5.073, 10.549, 16.225], [0.597, 8.106, 20.518], [8.594, 7.827, 20.866], [10.251, 7.78, 13.6], [3.983, 2.224, 19.778], [5.924, 6.754, 18.35], [6.529, 0.383, 14.322], [9.958, 8.136, 19.032], [6.845, 9.897, 16.018], [6.194, 3.892, 14.85], [6.094, 5.096, 15.958], [8.062, 4.584, 17.872], [3.862, 0.133, 13.598], [7.641, 2.923, 17.85], [0.556, 5.503, 17.988], [7.523, 0.103, 17.269], [0.857, 5.87, 15.268], [8.464, 6.76, 15.346], [9.43, 3.153, 14.517], [2.617, 7.237, 16.736], [6.122, 2.266, 22.913], [2.419, 8.872, 17.526], [4.981, 0.849, 14.75], [8.982, 4.769, 20.48], [2.312, 1.862, 15.821], [2.794, 1.217, 20.268], [9.163, 2.346, 18.693], [4.479, 1.33, 22.702], [2.518, 2.766, 17.107], [6.464, 2.615, 19.01], [8.682, 9.412, 15.006], [8.006, 0.785, 20.993], [0.095, 3.731, 13.313]]}, "notes_on_the_results": {"note": "This is one small cell. Its step scatters from cell to cell by 0.6 to 1.2 V, depending on the layer, so only the mean of many is a prediction. A state's shares are as the DFT code divides it among the atoms, and another division would give other shares. In 27 of the 111 cells in the mean, cutting 3 bonds or fewer would part the two films. The other 84 have a mean shift of −0.61 ± 0.08 V."}, "run_times": ["melt and quench of 2 cells with the learned potential PET-MAD, 64 runs (186 atoms): 2,496 to 8,073 s each on 4 vCPUs (AMD EPYC, Intel Xeon).", "r²SCAN relaxation, 127 runs (186 atoms): 136 to 1,476 s each on 16 vCPUs (AMD EPYC, Intel Xeon).", "HSE06 single point, 4 runs (186 atoms): 783 to 1,793 s each on 16 vCPUs (AMD EPYC, Intel Xeon)."]}